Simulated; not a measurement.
{"material": "amorphous SiO₂/largely crystalline HfO₂ with an oxide layer of 75% Ti and 25% Lu", "family": "dipole layers between amorphous silica and largely crystalline hafnia", "design": {"dopant": "Ti", "codopant": "Lu", "share": 25}, "added_cations_1e14_per_cm2": {"Lu": 1.81, "Ti": 5.44}, "method": "Learned potentials made this structure. NEP89 quenched the two films, and PET-MAD relaxed them, and then, with every mass set to 25 u, melted the middle of the stack at 5000 K, held it at 3200 K for 4.5 ps, cooled it to 1400 K in 9 ps and then to 100 K, and relaxed it. r²SCAN at 500 eV (PAW, Γ point, dipole correction) then relaxed it for up to 12 steps, towards 0.12 eV/Å. Atoms tagged 0 stayed where the potentials put them, and those tagged 2 moved as one body. The undoped stacks' and crystalline oxides' values were calculated beforehand in the DFT code, with the same PAW files. A threshold shift is the vacuum step of a blank, which is the same stack with a layer of HfO₂, less this stack's.", "check_against_measurements": "This method missed its check: for six elements, differences between mean shifts were 0.32 V off, where 0.25 was allowed and predicting no change gives 0.44. That supports a large change's direction, and not its size. The other quantities are unchecked. No measured shift was compared for Lu. Measured with Ti alone, in other stacks: about +0.25 V for 1 nm of its oxide (Maeng et al., Applied Physics Letters 96, 082905, 2010).", "limits": "There is no silicon channel, gate metal or fixed charge, and the layer was put at the interface by hand. The potentials have no explicit long-range electrostatics. PET-MAD's energies favour large dipoles more than r²SCAN's do, so it probably exaggerates differences between layers. The slab's free faces can set its gap. The melt's height is fixed by an assumed volume for each oxide, which the added thickness mostly repeats.", "note": "This is one small glass. Its step scatters from glass to glass by 0.6 to 1.2 V, depending on the layer, so only the mean of many is a prediction. A state's shares are as the DFT code divides it among the atoms, and another division would give other shares.", "zero_of_the_shifts": "The blank only adds HfO₂ to HfO₂, which should shift nothing, yet its vacuum step lies 0.26 ± 0.05 V from that of the stack with no layer, for an unknown cause. So the zero of these shifts is unsure by about that much, and those from the blank were mostly more negative than the measured ones. This layer's mean shift is negative from the blank and positive from the stack with no layer, so the calculation doesn't show which way it moves a threshold.", "threshold_shift_of_all_cells_V": {"mean": -0.099, "standard_error": 0.064, "cells": 126, "mean_from_the_stack_with_no_layer": 0.167}, "r2SCAN": {"vacuum_step_hafnia_less_silica_eV": -1.441, "slab_gap_eV": 3.415, "highest_filled_state_shares": {"Si": 0.0, "O": 0.95, "Hf": 0.05, "Ti": 0.0, "Lu": 0.0}, "lowest_empty_state_shares": {"Si": 0.0, "O": 0.19, "Hf": 0.04, "Ti": 0.76, "Lu": 0.01}, "threshold_shift_V": -0.392, "largest_force_left_eV_per_angstrom": 0.1, "dopants": {"Lu": {"effective_coordination_number": 4.91, "oxygen_bond_angstrom": 2.184, "share_of_its_oxygens_on_Si": 0.3, "share_of_its_oxygens_on_Hf": 0.6}, "Ti": {"effective_coordination_number": 4.2, "oxygen_bond_angstrom": 1.869, "share_of_its_oxygens_on_Si": 0.26, "share_of_its_oxygens_on_Hf": 0.74}}, "Si_O_Si_bridges": 43, "oxygens_on_one_Si": 10, "O_O_bonds": 0}, "structure_from_the_learned_potentials": {"cell_angstrom": [10.5, 10.5, 29.0], "elements": "Si O O O O Si O Si O O O O O O O O Si O O O O Si Si O Si Si Si Si O O O O O O O O O Si O O O Si Si O O O Si O Si Si Si Si O O Si O O O O O O O Si Si O O Si Si O Si O O Hf O O O Hf O O Hf O Hf Hf Hf O O O Hf Hf Hf O O O O O O O O O O O Hf O Hf Hf O O O Hf Hf O Hf O Hf O O O O O Hf Hf O O O O O Hf O O O O Hf Hf O Hf O O O O O O O Hf Hf O O O O O Ti O O O Lu Lu O Ti O O Ti Ti Ti O Ti O O O", "tags": "11111001100110100000000001110111011111111100100110011011011010110000000121211111112121121212121212212222112111111121222221222111221221112222122211111111111111111111111", "positions_angstrom": [[10.109, 10.096, 10.914], [6.183, 4.25, 11.488], [6.616, 9.061, 13.559], [2.03, 7.457, 11.585], [3.947, 0.094, 10.192], [8.188, 0.898, 6.748], [1.486, 5.811, 5.099], [3.598, 0.919, 11.53], [10.392, 6.625, 12.632], [5.612, 6.841, 7.095], [10.018, 4.666, 8.358], [8.291, 3.27, 10.118], [9.544, 4.162, 13.035], [2.063, 1.444, 7.719], [8.967, 9.217, 10.156], [3.98, 1.221, 5.77], [5.26, 0.381, 6.341], [0.76, 6.857, 7.414], [5.217, 0.581, 7.941], [10.128, 4.132, 5.852], [8.543, 2.496, 7.074], [6.962, 6.324, 7.894], [1.515, 7.2, 6.008], [6.756, 0.891, 5.936], [4.861, 9.972, 9.05], [2.514, 6.07, 10.943], [9.682, 2.42, 10.264], [8.015, 2.091, 14.851], [9.312, 0.175, 5.774], [2.74, 2.241, 11.049], [8.383, 5.668, 11.252], [4.117, 5.989, 10.844], [3.102, 7.544, 6.222], [0.053, 9.237, 12.188], [4.97, 1.555, 12.159], [2.87, 0.06, 12.633], [6.281, 9.431, 9.678], [10.446, 3.195, 13.967], [1.015, 10.364, 10.063], [10.312, 1.8, 8.897], [6.722, 5.414, 9.236], [5.27, 2.098, 13.643], [1.259, 4.335, 5.812], [4.125, 8.691, 8.356], [1.638, 5.745, 9.644], [7.865, 5.227, 7.028], [2.407, 1.551, 6.088], [4.704, 8.577, 15.275], [9.117, 5.68, 12.696], [0.943, 5.465, 8.235], [9.067, 4.085, 7.107], [7.768, 9.17, 9.064], [4.808, 0.873, 14.731], [0.387, 9.993, 7.638], [0.87, 7.908, 12.665], [9.498, 1.908, 14.244], [1.448, 0.438, 5.393], [9.503, 1.094, 11.225], [6.872, 2.341, 13.738], [7.754, 7.709, 8.327], [0.363, 3.389, 10.834], [8.077, 10.421, 8.093], [7.413, 4.624, 10.479], [1.685, 3.234, 11.735], [0.643, 8.482, 5.455], [5.111, 9.277, 6.016], [0.287, 9.986, 6.015], [4.492, 8.036, 6.9], [2.027, 2.975, 5.355], [0.948, 0.635, 8.639], [1.867, 4.512, 7.315], [1.279, 2.701, 13.204], [8.385, 9.712, 22.363], [9.248, 3.214, 18.148], [4.504, 9.705, 23.849], [8.693, 2.719, 20.361], [9.939, 1.102, 19.722], [3.5, 1.088, 18.388], [7.567, 0.782, 15.668], [4.748, 7.915, 19.833], [1.007, 8.01, 18.165], [7.352, 6.328, 18.427], [0.55, 0.95, 23.46], [2.062, 9.82, 18.449], [7.27, 0.963, 22.08], [0.585, 6.192, 19.883], [8.495, 8.168, 18.403], [5.801, 0.958, 23.473], [2.119, 6.276, 18.482], [3.142, 6.196, 22.369], [3.371, 9.707, 20.162], [1.695, 9.698, 23.887], [5.967, 7.889, 18.125], [4.504, 6.2, 23.85], [8.563, 6.086, 20.085], [1.696, 6.195, 23.887], [0.581, 9.775, 19.897], [6.949, 6.212, 23.901], [1.699, 2.697, 23.886], [3.281, 6.356, 20.164], [4.554, 4.455, 21.885], [0.552, 7.948, 23.464], [4.55, 0.953, 21.888], [0.551, 4.448, 23.463], [2.17, 2.79, 18.606], [2.782, 10.298, 16.412], [4.507, 2.707, 23.842], [8.092, 3.293, 15.965], [7.144, 2.373, 17.828], [10.05, 8.002, 19.717], [0.318, 3.991, 15.309], [4.892, 0.812, 19.816], [6.638, 4.411, 18.309], [9.975, 4.368, 19.791], [9.797, 0.962, 21.876], [3.494, 2.738, 20.246], [9.801, 7.957, 21.88], [4.554, 7.948, 21.891], [9.754, 9.712, 23.834], [5.801, 4.458, 23.475], [8.387, 6.211, 22.369], [4.519, 3.55, 13.876], [7.272, 7.96, 22.083], [6.95, 2.709, 23.895], [6.947, 9.709, 23.892], [0.764, 2.818, 20.077], [5.052, 4.288, 19.772], [6.021, 9.595, 20.099], [2.023, 0.948, 22.072], [9.756, 6.206, 23.842], [8.432, 0.75, 18.34], [8.385, 2.712, 22.364], [3.14, 9.699, 22.37], [5.998, 0.427, 17.963], [6.603, 7.183, 14.444], [5.858, 6.178, 19.96], [9.799, 4.46, 21.879], [2.028, 7.947, 22.079], [7.272, 4.465, 22.084], [2.024, 4.448, 22.074], [0.956, 4.502, 18.015], [9.758, 2.708, 23.836], [5.803, 7.955, 23.478], [3.14, 2.7, 22.365], [3.498, 8.096, 18.199], [5.796, 6.13, 16.133], [5.169, 6.214, 13.374], [8.606, 9.764, 20.273], [3.199, 6.265, 16.53], [6.445, 9.876, 15.109], [1.519, 8.18, 14.081], [2.872, 2.666, 16.44], [6.031, 2.462, 19.648], [2.955, 9.571, 14.419], [4.316, 4.388, 16.09], [8.941, 5.781, 17.206], [4.714, 4.934, 12.276], [7.198, 8.522, 15.929], [2.394, 4.716, 11.958], [4.583, 7.471, 16.715], [9.676, 4.262, 16.73], [7.416, 9.689, 18.76], [5.45, 2.625, 16.661], [4.005, 1.315, 16.556], [8.142, 6.199, 13.86], [3.661, 4.436, 18.312], [0.973, 1.102, 18.244]]}, "structure_after_r2SCAN": {"cell_angstrom": [10.5, 10.5, 29.0], "elements": "Si O O O O Si O Si O O O O O O O O Si O O O O Si Si O Si Si Si Si O O O O O O O O O Si O O O Si Si O O O Si O Si Si Si Si O O Si O O O O O O O Si Si O O Si Si O Si O O Hf O O O Hf O O Hf O Hf Hf Hf O O O Hf Hf Hf O O O O O O O O O O O Hf O Hf Hf O O O Hf Hf O Hf O Hf O O O O O Hf Hf O O O O O Hf O O O O Hf Hf O Hf O O O O O O O Hf Hf O O O O O Ti O O O Lu Lu O Ti O O Ti Ti Ti O Ti O O O", "tags": "11111001100110100000000001110111011111111100100110011011011010110000000121211111112121121212121212212222112111111121222221222111221221112222122211111111111111111111111", "positions_angstrom": [[10.107, 10.079, 10.916], [6.149, 4.24, 11.508], [6.465, 8.979, 13.616], [1.957, 7.382, 11.663], [3.975, 0.114, 10.22], [8.188, 0.898, 6.748], [1.486, 5.811, 5.099], [3.597, 0.865, 11.6], [10.278, 6.658, 12.741], [5.612, 6.841, 7.095], [10.018, 4.666, 8.358], [8.279, 3.27, 10.134], [9.458, 4.171, 13.08], [2.063, 1.444, 7.719], [8.969, 9.2, 10.153], [3.98, 1.221, 5.77], [5.26, 0.381, 6.341], [0.76, 6.857, 7.414], [5.217, 0.581, 7.941], [10.128, 4.132, 5.852], [8.543, 2.496, 7.074], [6.962, 6.324, 7.894], [1.515, 7.2, 6.008], [6.756, 0.891, 5.936], [4.861, 9.972, 9.05], [2.459, 6.023, 10.985], [9.664, 2.404, 10.288], [7.917, 2.052, 15.01], [9.312, 0.175, 5.774], [2.694, 2.183, 11.198], [8.339, 5.67, 11.28], [4.065, 5.94, 10.887], [3.102, 7.544, 6.222], [0.048, 9.235, 12.202], [4.942, 1.511, 12.284], [2.872, -0.043, 12.669], [6.28, 9.426, 9.672], [10.318, 3.228, 14.067], [1.01, 10.355, 10.06], [10.313, 1.802, 8.915], [6.718, 5.411, 9.239], [5.176, 2.103, 13.767], [1.259, 4.335, 5.812], [4.125, 8.691, 8.356], [1.623, 5.724, 9.656], [7.865, 5.227, 7.028], [2.407, 1.551, 6.088], [4.53, 8.618, 15.382], [9.022, 5.686, 12.748], [0.943, 5.465, 8.235], [9.067, 4.085, 7.107], [7.768, 9.168, 9.064], [4.691, 0.92, 14.876], [0.387, 9.993, 7.638], [0.813, 7.894, 12.725], [9.389, 1.931, 14.355], [1.448, 0.438, 5.393], [9.482, 1.069, 11.23], [6.762, 2.392, 13.925], [7.754, 7.709, 8.327], [0.336, 3.356, 10.898], [8.077, 10.421, 8.093], [7.385, 4.62, 10.497], [1.624, 3.192, 11.84], [0.643, 8.482, 5.455], [5.111, 9.277, 6.016], [0.287, 9.986, 6.015], [4.492, 8.036, 6.9], [2.027, 2.975, 5.355], [0.948, 0.635, 8.639], [1.867, 4.512, 7.315], [1.177, 2.74, 13.327], [8.214, 9.828, 22.526], [9.108, 3.316, 18.337], [4.333, 9.821, 24.012], [8.517, 2.834, 20.518], [9.8, 1.238, 19.88], [3.362, 1.206, 18.538], [7.489, 0.661, 15.688], [4.581, 8.014, 19.978], [0.84, 8.127, 18.327], [7.198, 6.438, 18.586], [0.379, 1.067, 23.622], [1.911, 9.925, 18.601], [7.099, 1.079, 22.242], [0.431, 6.299, 20.02], [8.323, 8.289, 18.562], [5.63, 1.074, 23.636], [1.961, 6.393, 18.618], [2.971, 6.312, 22.531], [3.212, 9.818, 20.307], [1.524, 9.814, 24.05], [5.776, 7.943, 18.236], [4.333, 6.316, 24.013], [8.412, 6.214, 20.242], [1.526, 6.312, 24.05], [0.419, 9.893, 20.047], [6.778, 6.328, 24.064], [1.528, 2.813, 24.049], [3.126, 6.45, 20.309], [4.383, 4.572, 22.048], [0.381, 8.065, 23.627], [4.379, 1.069, 22.05], [0.38, 4.565, 23.626], [2.021, 2.901, 18.757], [2.654, 10.38, 16.573], [4.336, 2.824, 24.005], [7.994, 3.205, 16.174], [6.989, 2.525, 18.05], [9.892, 8.114, 19.874], [0.134, 4.04, 15.414], [4.736, 0.926, 19.987], [6.481, 4.526, 18.499], [9.807, 4.492, 19.955], [9.626, 1.079, 22.039], [3.312, 2.854, 20.407], [9.63, 8.073, 22.043], [4.383, 8.064, 22.054], [9.583, 9.828, 23.997], [5.63, 4.574, 23.638], [8.216, 6.328, 22.531], [4.393, 3.54, 13.944], [7.101, 8.076, 22.246], [6.779, 2.826, 24.058], [6.776, 9.826, 24.055], [0.606, 2.952, 20.222], [4.865, 4.422, 19.936], [5.859, 9.689, 20.242], [1.852, 1.064, 22.234], [9.585, 6.322, 24.004], [8.294, 0.88, 18.501], [8.214, 2.829, 22.527], [2.969, 9.815, 22.533], [5.875, 0.571, 18.158], [6.452, 7.127, 14.503], [5.71, 6.302, 20.13], [9.628, 4.576, 22.042], [1.857, 8.063, 22.241], [7.101, 4.581, 22.247], [1.853, 4.564, 22.236], [0.788, 4.606, 18.132], [9.587, 2.824, 23.999], [5.632, 8.072, 23.64], [2.969, 2.816, 22.528], [3.329, 8.178, 18.336], [5.601, 6.15, 16.21], [5.023, 6.163, 13.442], [8.449, 9.885, 20.436], [3.024, 6.337, 16.672], [6.316, 9.817, 15.158], [1.454, 8.173, 14.148], [2.718, 2.737, 16.566], [5.838, 2.593, 19.85], [2.8, 9.643, 14.552], [4.119, 4.448, 16.174], [8.752, 5.826, 17.346], [4.66, 4.885, 12.306], [7.022, 8.452, 16.003], [2.342, 4.677, 12.002], [4.433, 7.524, 16.834], [9.576, 4.331, 16.904], [7.276, 9.834, 18.934], [5.301, 2.732, 16.824], [3.87, 1.398, 16.704], [7.987, 6.17, 13.884], [3.502, 4.527, 18.446], [0.831, 1.216, 18.406]]}, "run_times": ["melt and quench of 2 cells with the learned potential PET-MAD, 64 runs (167 atoms): 2,076 to 5,847 s each on 4 vCPUs (AMD EPYC, Intel Xeon).", "r²SCAN relaxation, 128 runs (167 atoms): 122 to 1,165 s each on 16 vCPUs (AMD EPYC, Intel Xeon).", "HSE06 single point, 4 runs (167 atoms): 754 to 1,381 s each on 16 vCPUs (Intel Xeon)."]}